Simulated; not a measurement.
{"material": "amorphous SiO₂/largely crystalline HfO₂ with an oxide layer of 75% Ba and 25% Gd", "family": "dipole layers between amorphous silica and largely crystalline hafnia", "design": {"dopant": "Gd", "codopant": "Ba", "share": 75}, "added_cations_1e14_per_cm2": {"Ba": 5.44, "Gd": 1.81}, "method": "Learned potentials made this structure. NEP89 quenched the two films, and PET-MAD relaxed them, and then, with every mass set to 25 u, melted the middle of the stack at 5000 K, held it at 3200 K for 4.5 ps, cooled it to 1400 K in 9 ps and then to 100 K, and relaxed it. r²SCAN in VASP at 420 eV (PAW, Γ point, dipole correction) then relaxed it for up to 12 steps, towards 0.12 eV/Å. Atoms tagged 0 stayed where the potentials put them, and those tagged 2 moved as one body. A threshold shift is the vacuum step of a blank, which is the same stack with a layer of HfO₂, less this stack's. The learned potential is poor for open 4f shells, so it melted Y in place of Gd, and only the DFT relaxation tells the two apart. There Gd is trivalent, with its 4f electrons held in the core, so their levels are left out of the gap. Our DFT code has no PAW file of Eu, Gd or Yb with 4f in the core, so VASP calculated these cells. The undoped ones are our DFT code's.", "check_against_measurements": "This method missed its check: for six elements, differences between mean shifts were 0.32 V off, where 0.25 was allowed and predicting no change gives 0.44. That supports a large change's direction, and not its size. The other quantities are unchecked. No measured shift was compared for Ba. Measured with Gd alone, in other stacks: about −0.35 V from a cap of unknown dose, though +0.11 V without the gate's silicon overlayer (Caraveo-Frescas et al., Applied Physics Letters, 2012).", "limits": "There is no silicon channel, gate metal or fixed charge, and the layer was put at the interface by hand. The potentials have no explicit long-range electrostatics. PET-MAD's energies favour large dipoles more than r²SCAN's do, so it probably exaggerates differences between layers. The slab's free faces can set its gap. The melt's height is fixed by an assumed volume for each oxide, which the added thickness mostly repeats.", "note": "This is one small glass. Its step scatters from glass to glass by 0.6 to 1.2 V, depending on the layer, so only the mean of many is a prediction. A state's shares are of its weight inside VASP's PAW spheres, and another division would give other shares.", "zero_of_the_shifts": "The blank only adds HfO₂ to HfO₂, which should shift nothing, yet its vacuum step lies 0.26 ± 0.05 V from that of the stack with no layer, for an unknown cause. So the zero of these shifts is unsure by about that much, and those from the blank were mostly more negative than the measured ones.", "threshold_shift_of_all_cells_V": {"mean": -1.005, "standard_error": 0.079, "cells": 126, "mean_from_the_stack_with_no_layer": -0.74}, "r2SCAN": {"vacuum_step_hafnia_less_silica_eV": -0.376, "slab_gap_eV": 4.021, "highest_filled_state_shares": {"Si": 0.0, "O": 0.88, "Hf": 0.11, "Ba": 0.0, "Gd": 0.0}, "lowest_empty_state_shares": {"Si": 0.07, "O": 0.42, "Hf": 0.13, "Ba": 0.24, "Gd": 0.15}, "threshold_shift_V": -1.164, "largest_force_left_eV_per_angstrom": 0.166, "dopants": {"Ba": {"effective_coordination_number": 5.23, "oxygen_bond_angstrom": 2.679, "share_of_its_oxygens_on_Si": 0.54, "share_of_its_oxygens_on_Hf": 0.46}, "Gd": {"effective_coordination_number": 4.9, "oxygen_bond_angstrom": 2.258, "share_of_its_oxygens_on_Si": 0.22, "share_of_its_oxygens_on_Hf": 0.56}}, "Si_O_Si_bridges": 43, "oxygens_on_one_Si": 10, "O_O_bonds": 0}, "structure_from_the_learned_potentials": {"cell_angstrom": [10.5, 10.5, 30.0], "elements": "Si O Si O O O O Si Si Si O Si Si O O O O O Si O O O Si Si O O Si O O Si Si O Si O O O O O Si O O Si O O O O O Si Si O O O O Si Si O O O O O O Si Si O O O O Si O Si O O O Hf Hf O Hf Hf O Hf Hf O O O O O O O O O Hf Hf Hf O O O O O O O Hf Hf Hf Hf O O O O Hf O O O Hf O O Hf O O O O O Hf O O O O O Hf O O O O Hf O Hf Hf Hf Hf O O O O O Hf O O Ba Ba Ba O Ba Ba Ba Gd Gd O O O O O O", "tags": "11111001000011011001110101010110000100111000010100101100000111001011101122211121121121111122211112121112121211111212221211212212111211111211122111111111111111111", "positions_angstrom": [[6.233, 6.01, 9.718], [7.802, 8.716, 12.006], [1.739, 4.252, 10.648], [3.352, 0.882, 12.091], [7.192, 10.387, 9.909], [4.228, 0.771, 6.111], [3.615, 0.023, 8.466], [0.562, 6.807, 10.131], [8.544, 1.323, 6.227], [1.654, 8.799, 6.732], [7.317, 7.693, 6.209], [6.32, 3.353, 6.264], [9.246, 7.988, 12.391], [7.633, 2.624, 10.112], [10.498, 6.438, 8.653], [6.887, 6.305, 11.104], [10.195, 7.856, 11.019], [3.289, 8.769, 6.562], [4.272, 9.977, 7.081], [1.89, 3.066, 11.704], [0.862, 0.894, 12.714], [4.387, 6.033, 16.424], [1.027, 1.058, 5.943], [6.182, 2.882, 9.395], [3.034, 5.487, 8.128], [5.148, 1.951, 10.316], [7.544, 6.204, 6.851], [2.454, 7.79, 14.323], [8.376, 9.32, 8.092], [5.756, 2.535, 14.551], [8.784, 1.909, 11.098], [3.107, 3.1, 7.238], [0.102, 6.146, 7.073], [7.594, 2.522, 5.679], [7.888, 10.376, 5.812], [5.642, 10.306, 11.991], [9.104, 5.886, 6.544], [1.35, 9.315, 8.273], [1.865, 1.434, 11.628], [9.545, 0.763, 10.142], [0.646, 5.416, 11.048], [2.081, 4.222, 7.773], [1.308, 1.248, 7.548], [0.946, 4.78, 6.765], [2.177, 1.953, 5.164], [9.523, 3.013, 11.909], [8.712, 1.345, 7.872], [4.898, 1.278, 11.786], [7.343, 9.203, 6.812], [6.665, 4.953, 6.271], [7.336, 2.676, 14.637], [1.139, 9.95, 5.684], [5.366, 2.287, 12.956], [3.343, 6.214, 9.551], [8.544, 0.18, 8.996], [5.803, 9.532, 7.203], [6.145, 2.661, 7.742], [0.892, 7.412, 6.423], [7.179, 6.339, 8.43], [7.994, 0.881, 12.173], [1.406, 3.712, 9.166], [7.19, 10.119, 11.501], [2.012, 0.276, 8.66], [4.918, 3.121, 5.426], [3.17, 5.037, 10.691], [10.025, 1.533, 5.582], [1.734, 0.852, 10.122], [5.642, 5.19, 15.833], [5.785, 4.422, 9.614], [3.613, 2.255, 5.937], [4.804, 6.85, 9.54], [6.507, 4.476, 17.069], [2.071, 9.65, 22.987], [9.077, 7.979, 24.117], [0.338, 5.542, 22.509], [0.35, 6.285, 20.464], [9.046, 2.62, 21.96], [0.466, 0.19, 19.732], [9.087, 4.553, 23.014], [7.39, 5.422, 18.822], [5.698, 7.898, 20.367], [7.328, 6.734, 24.245], [5.769, 4.327, 19.5], [7.374, 1.076, 21.717], [5.575, 1.586, 23.691], [2.46, 6.759, 18.424], [8.712, 6.989, 18.411], [0.195, 1.441, 18.028], [4.069, 9.221, 16.402], [2.217, 9.854, 19.053], [3.818, 0.251, 23.524], [7.319, 0.25, 23.535], [5.575, 7.987, 24.11], [3.882, 8.813, 20.626], [3.815, 3.58, 21.535], [6.935, 9.608, 15.649], [1.848, 1.952, 19.929], [3.83, 9.173, 24.827], [6.609, 6.148, 14.964], [9.078, 1.583, 23.707], [0.225, 6.073, 18.204], [4.119, 5.581, 18.493], [3.939, 0.221, 19.792], [3.838, 5.545, 22.507], [3.791, 6.187, 20.525], [2.077, 1.587, 23.689], [7.404, 6.306, 20.621], [2.066, 7.08, 22.31], [7.464, 0.41, 19.737], [3.709, 1.028, 21.667], [9.018, 1.946, 19.993], [6.981, 1.256, 17.869], [2.085, 2.613, 21.893], [5.588, 4.559, 23.004], [9.185, 4.502, 18.698], [0.317, 0.249, 23.534], [5.568, 7.079, 22.305], [3.827, 6.732, 24.248], [1.111, 10.1, 15.708], [0.323, 9.169, 24.835], [5.68, 9.742, 19.027], [5.589, 10.379, 16.876], [7.317, 9.172, 24.836], [9.144, 9.888, 19.26], [2.087, 4.557, 23.006], [0.328, 6.728, 24.254], [7.352, 3.627, 21.548], [7.343, 5.543, 22.507], [0.297, 3.635, 21.291], [5.59, 1.739, 20.058], [3.876, 3.735, 17.794], [5.577, 9.652, 22.975], [5.542, 2.757, 18.249], [0.44, 8.968, 20.969], [0.121, 3.076, 19.141], [9.254, 7.989, 20.257], [5.592, 2.7, 21.928], [2.074, 7.982, 24.116], [5.103, 1.46, 15.57], [7.4, 8.931, 20.681], [0.297, 1.059, 21.7], [9.08, 7.076, 22.309], [9.071, 9.646, 22.99], [2.025, 7.793, 20.257], [0.44, 6.637, 16.301], [9.875, 9.021, 13.481], [8.939, 0.842, 14.826], [8.576, 7.667, 15.77], [7.635, 4.629, 12.715], [5.769, 6.855, 18.637], [2.311, 1.988, 16.64], [1.213, 5.723, 14.033], [5.04, 8.11, 14.232], [2.039, 8.427, 16.8], [1.421, 9.576, 13.731], [4.199, 1.136, 18.004], [0.474, 8.077, 18.677], [2.134, 7.262, 9.952], [5.047, 3.996, 14.856], [1.182, 4.283, 18.001], [9.223, 6.598, 13.192]]}, "structure_after_r2SCAN": {"cell_angstrom": [10.5, 10.5, 30.0], "elements": "Si O Si O O O O Si Si Si O Si Si O O O O O Si O O O Si Si O O Si O O Si Si O Si O O O O O Si O O Si O O O O O Si Si O O O O Si Si O O O O O O Si Si O O O O Si O Si O O O Hf Hf O Hf Hf O Hf Hf O O O O O O O O O Hf Hf Hf O O O O O O O Hf Hf Hf Hf O O O O Hf O O O Hf O O Hf O O O O O Hf O O O O O Hf O O O O Hf O Hf Hf Hf Hf O O O O O Hf O O Ba Ba Ba O Ba Ba Ba Gd Gd O O O O O O", "tags": "11111001000011011001110101010110000100111000010100101100000111001011101122211121121121111122211112121112121211111212221211212212111211111211122111111111111111111", "positions_angstrom": [[6.235, 6.038, 9.727], [7.949, 8.752, 11.993], [1.763, 4.267, 10.631], [3.454, 0.871, 12.035], [7.226, 10.397, 9.92], [4.228, 0.771, 6.111], [3.615, 0.023, 8.466], [0.615, 6.848, 10.092], [8.544, 1.323, 6.227], [1.654, 8.799, 6.732], [7.317, 7.693, 6.209], [6.32, 3.353, 6.264], [9.419, 8.056, 12.335], [7.705, 2.612, 10.077], [10.498, 6.438, 8.653], [6.8, 6.402, 11.14], [10.289, 7.958, 10.917], [3.289, 8.769, 6.562], [4.272, 9.977, 7.081], [2.062, 3.116, 11.703], [1.018, 0.99, 12.79], [4.684, 5.931, 16.113], [1.027, 1.058, 5.943], [6.24, 2.882, 9.387], [3.034, 5.487, 8.128], [5.192, 1.911, 10.218], [7.544, 6.204, 6.851], [2.78, 7.614, 13.983], [8.376, 9.32, 8.092], [6.157, 2.531, 14.3], [8.93, 1.904, 11.004], [3.107, 3.1, 7.238], [0.102, 6.146, 7.073], [7.594, 2.522, 5.679], [7.888, 10.376, 5.812], [5.754, 10.279, 11.962], [9.104, 5.886, 6.544], [1.35, 9.315, 8.273], [1.957, 1.487, 11.63], [9.626, 0.695, 10.078], [0.694, 5.461, 11.013], [2.081, 4.222, 7.773], [1.308, 1.248, 7.548], [0.946, 4.78, 6.765], [2.177, 1.953, 5.164], [9.814, 3.029, 11.608], [8.712, 1.345, 7.872], [5.0, 1.237, 11.692], [7.343, 9.203, 6.812], [6.665, 4.953, 6.271], [7.734, 2.703, 14.332], [1.139, 9.95, 5.684], [5.602, 2.245, 12.773], [3.364, 6.242, 9.522], [8.544, 0.18, 8.996], [5.803, 9.532, 7.203], [6.145, 2.661, 7.742], [0.892, 7.412, 6.423], [7.179, 6.339, 8.43], [8.154, 0.929, 12.121], [1.422, 3.702, 9.164], [7.328, 10.161, 11.52], [2.012, 0.276, 8.66], [4.918, 3.121, 5.426], [3.19, 5.081, 10.666], [10.025, 1.533, 5.582], [1.774, 0.874, 10.132], [5.975, 5.154, 15.511], [5.868, 4.429, 9.639], [3.613, 2.255, 5.937], [4.82, 6.87, 9.486], [6.852, 4.366, 16.686], [2.528, 9.407, 22.515], [9.534, 7.736, 23.645], [0.795, 5.299, 22.037], [0.798, 6.057, 20.031], [9.509, 2.391, 21.516], [0.905, -0.034, 19.278], [9.544, 4.31, 22.542], [7.815, 5.173, 18.42], [6.191, 7.663, 19.932], [7.785, 6.491, 23.773], [6.242, 4.041, 19.096], [7.839, 0.858, 21.264], [6.033, 1.344, 23.219], [2.843, 6.47, 18.07], [9.162, 6.74, 18.046], [0.58, 1.235, 17.531], [4.551, 9.071, 15.847], [2.67, 9.617, 18.677], [4.276, 0.008, 23.052], [7.777, 0.008, 23.064], [6.032, 7.744, 23.638], [4.366, 8.55, 20.167], [4.269, 3.326, 21.08], [7.388, 9.554, 15.268], [2.235, 1.74, 19.449], [4.287, 8.93, 24.355], [6.94, 6.132, 14.676], [9.535, 1.34, 23.235], [0.656, 5.846, 17.817], [4.545, 5.347, 18.135], [4.413, -0.049, 19.374], [4.295, 5.303, 22.035], [4.264, 5.934, 20.097], [2.534, 1.344, 23.217], [7.822, 6.09, 20.185], [2.524, 6.837, 21.838], [7.926, 0.206, 19.3], [4.126, 0.781, 21.202], [9.492, 1.697, 19.554], [7.466, 1.088, 17.448], [2.536, 2.374, 21.432], [6.045, 4.316, 22.532], [9.605, 4.266, 18.278], [0.774, 0.006, 23.062], [6.026, 6.836, 21.833], [4.285, 6.489, 23.776], [1.601, 9.884, 15.435], [0.78, 8.926, 24.364], [6.156, 9.509, 18.546], [6.002, 10.187, 16.478], [7.774, 8.929, 24.364], [9.589, 9.673, 18.79], [2.544, 4.314, 22.534], [0.785, 6.485, 23.782], [7.821, 3.394, 21.09], [7.8, 5.3, 22.035], [0.75, 3.413, 20.834], [6.038, 1.473, 19.622], [4.28, 3.521, 17.437], [6.034, 9.409, 22.503], [5.942, 2.516, 17.814], [0.873, 8.769, 20.533], [0.544, 2.846, 18.678], [9.709, 7.783, 19.823], [6.06, 2.476, 21.465], [2.531, 7.739, 23.644], [5.591, 1.489, 15.406], [7.858, 8.73, 20.232], [0.761, 0.834, 21.247], [9.538, 6.833, 21.837], [9.528, 9.403, 22.518], [2.454, 7.595, 19.832], [0.82, 6.444, 15.932], [10.1, 9.07, 13.388], [9.319, 0.852, 15.08], [8.949, 7.591, 15.577], [7.945, 4.654, 12.51], [6.215, 6.61, 18.224], [2.749, 1.799, 16.211], [1.571, 5.503, 13.814], [5.436, 7.933, 13.631], [2.584, 8.12, 16.339], [1.723, 9.469, 13.421], [4.606, 0.895, 17.617], [0.902, 7.857, 18.285], [2.179, 7.312, 9.901], [5.396, 3.978, 14.521], [1.544, 4.03, 17.457], [9.434, 6.63, 13.053]]}, "run_times": ["melt and quench of 2 cells with the learned potential PET-MAD, 64 runs (161 atoms): 1,948 to 7,378 s each on 4 vCPUs (AMD EPYC, Intel Xeon).", "r²SCAN relaxation in VASP, 126 runs (161 atoms): 1,208 to 7,001 s each on 16 vCPUs (AMD EPYC, Intel Xeon).", "HSE06 single point in VASP, 4 runs (161 atoms): 1,937 to 2,268 s each on 16 vCPUs (AMD EPYC)."]}